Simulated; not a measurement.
{"formula": "MgTlP", "space_group": "R-3m", "property": "orbital make-up of the electronic states", "method": {"name": "r²SCAN+rVV10, with Löwdin's projections of the states", "program": "our DFT code", "known_error": "In our tests on 61 crystals, our DFT code and VASP agreed within 0.05 eV on a centre and 1 point on a share nine times in ten, but another choice of orbitals often changes a share by 10 to 60% of itself, and typically moves a centre by 0.1 eV, or by 0.3 for an early metal's d and 0.7 for a metal's p."}, "notes": ["Our DFT code projects the states on free atoms' orbitals, made orthogonal by Löwdin's method, and our own script averages over energy, so counts and shares are approximate.", "A shell's centre is the mean energy of the middle 80% of its filled states, over all its element's atoms, and its marks are the means around their 10% and 90% points. Its count includes its share of the bonds, so a formally empty shell has one too.", "Energies are from the Fermi level, and states are counted down to −17 eV. A shell may have gaps between its marks, so its centre is a mean and needn't be a level. Weight in a distant band can pull a mark far out, and the centre too.", "Densities of states are of both spins, and are converged to about 5%, except beside narrow peaks and in dips. Those at the Fermi level are averaged over about 0.1 eV, so beside a steep edge they take in its tail.", "The rest of the states lies in shells that aren't named, such as most elements' outer s, or in no orbital, as between the atoms. Most metals' empty p shells aren't projected on, so their neighbours' counts and shares take in part of that weight.", "These states are calculated without spin–orbit coupling, which would split Tl 6p."], "structure": {"cell": {"a": 4.282, "c": 28.336}, "sites": [["Mg", "6c", 0, 0, 0.2006], ["Tl", "6c", 0, 0, 0.3781], ["P", "6c", 0, 0, 0.1076]], "relaxed_in": "r²SCAN+rVV10", "starting_structure": "a calculated one from the Alexandria database"}, "values": {"filled_shells": {"Tl 6s": {"electrons_per_atom": 1.7, "centre_eV": -5.78, "lower_mark_eV": -8.1, "upper_mark_eV": -1.8}, "Tl 6p": {"electrons_per_atom": 1.3, "centre_eV": null, "lower_mark_eV": null, "upper_mark_eV": -1.8}, "P 3p": {"electrons_per_atom": 4.5, "centre_eV": -2.79, "lower_mark_eV": -5.5, "upper_mark_eV": -1.4}}, "states_at_the_fermi_level_per_eV_per_atom": 0.06, "mean_states_per_eV_per_atom_in_ranges_from_the_fermi_level": {"−1.5 to 0 eV": 0.17, "−0.3 to 0 eV": 0.035, "0 to 0.3 eV": 0.09, "0 to 1.5 eV": 0.29}, "shares_at_the_fermi_level_percent": {"Tl 6p": 43, "P 3p": 25, "Tl 6s": 10, "the rest": 23}, "states_at_the_fermi_level_per_eV_per_atom_of_its_element": {"Tl 6s": 0.017, "Tl 6p": 0.077, "P 3p": 0.044}}, "ground_state": {"method": "r²SCAN+rVV10", "program": "our DFT code", "energy_above_hull_meV_per_atom": 55, "magnetic_order": "none"}, "notes_on_the_results": {"notes": ["Part of Tl 6p lies far down, among the s bands, which pull its lower mark down to −10.6 eV, and can pull its centre too, which comes out at −4.48 eV, so neither is given as a value.", "Within 1.5 eV of the Fermi level the density of states, per eV and atom and averaged over about 0.1 eV, is highest (0.55) at the upper end of that range. Within 1.5 eV of the Fermi level it is lowest (0.031) at −0.15 eV."]}, "run_times": {"this_property": ["Our DFT code, r²SCAN+rVV10 single point with density of states (6 atoms, 10×10×10 k-mesh, 18×18×18 k-mesh for the density of states): 30 s on 16 vCPUs (Intel Xeon)."]}}